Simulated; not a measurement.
{"formula": "Nb1.5V1.5B4", "space_group": "Immm", "property": "random alloy", "of": {"alloy": "(Nb1-xVx)3B4", "x": 0.5}, "method": {"name": "r²SCAN on a special quasirandom cell of 56 atoms, at 0 K and without the entropy of mixing", "program": "The DFT code, and icet 4.0 for the arrangement", "known_error": "We have no test on such alloys, and in our tests on eight alloys of two metals, the mixing energy missed the measured or fitted one by 17 meV per atom on average, and by 48 in Cu–Au."}, "notes": ["Neither end member was found to have moments, and the cell was calculated without spin.", "Nb is spread evenly over 2 kinds of site, though real atoms may prefer one.", "The formation energy is relative to bcc Nb, bcc V and α-rhombohedral B."], "structure": {"cell": {"a": 3.061, "b": 3.185, "c": 13.672}, "sites": [[{"Nb": 0.5, "V": 0.5}, "2a", 0, 0, 0], [{"Nb": 0.5, "V": 0.5}, "4j", 0.5, 0, 0.1858], ["B", "4i", 0, 0, 0.4352], ["B", "4j", 0.5, 0, 0.366]], "relaxed_in": "r²SCAN", "starting_structure": "one between the relaxed Nb3B4 and V3B4, both begun in the structure of Nb3B4, which is a calculated one from the Materials Project"}, "values": {"mixing_energy_meV_per_atom": 51.2, "interaction_parameter_eV_per_shared_site": 0.478, "formation_energy_eV_per_atom": -0.805, "density_g_per_cm3": 6.45, "volume_Å3_per_atom": 9.52, "volume_above_vegards_law_percent": 1.2}, "ground_state": {"method": "r²SCAN", "program": "dft", "energy_above_hull_meV_per_atom": 54}, "notes_on_the_results": {"notes": ["The mixing energy takes the end members on the cell's own k-points, and would be 51.3 meV per atom with them on their usual meshes. In our tests on small cells of metals, the k-points left errors of up to 4 meV per atom in the mixing energy.", "The structure is the supercell's average, in Nb3B4's symmetry, and the atoms lie up to 0.09 Å from its sites. A learned potential took the relaxation's first steps, and DFT finished it."]}, "run_times": {"this_property": ["r²SCAN single point, 16 runs: from 5 s (7 atoms, 480 k-points, light settings) to 31 s (7 atoms, 1,440 k-points) on 4 vCPUs (AMD EPYC), summing to 3.4 min.", "r²SCAN single point, 3 runs: from 7 s (14 atoms, 288 k-points, spin-polarised, light settings) to 2.5 min (56 atoms, 180 k-points) on 16 vCPUs (AMD EPYC), summing to 2.8 min.", "r²SCAN relaxation (7 atoms, 512 k-points, 5 steps): 11 s on 4 vCPUs (AMD EPYC).", "r²SCAN relaxation, 4 runs: from 7 s (7 atoms, 1,296 k-points, 5 steps) to 2.4 min (56 atoms, 80 k-points, 5 steps) on 16 vCPUs (AMD EPYC), summing to 2.8 min.", "r²SCAN single point with band energies, 2 runs (7 atoms): 7 s (800 k-points, bands at 571 k-points) and 8 s (640 k-points, bands at 512 k-points) on 16 vCPUs (AMD EPYC).", "The learned potential PET-OMat, first guess at the structure, which DFT may not use (7 atoms): 10 s on 4 vCPUs (AMD EPYC).", "The learned potential PET-MAD, relaxations of the shaken end members, with the choice of their supercell (56 atoms): 23 s on 4 vCPUs (Intel Xeon).", "icet and the learned potential PET-MAD, search for a special quasirandom structure, and its relaxation to start DFT from (56 atoms): 25 s on 4 vCPUs (Intel Xeon).", "Together these used 1.9 vCPU-hours.", "Its runs, timed or not, include those on its pure end members."]}}